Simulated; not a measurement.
{"material": "amorphous Al₆₀Ca₄₀ oxynitride with 32% N", "family": "silicate glasses and oxynitrides", "design": {"base": "Al", "second": "Ca", "second_percent": 40, "third": null, "third_percent": 0, "fourth": null, "fourth_percent": 0, "nitrogen": 32}, "nominal_atomic_percent": {"Al": 28.29, "Ca": 18.86, "N": 16.91, "O": 35.93}, "method": "One cell of this glass, which learned potentials quenched from the melt and DFT then relaxed. One cell's values scatter about the glass's. Springs kept the hot anions from pairing. So fast a quench leaves more disorder than a real glass has, and the composition may really crystallise or unmix. VASP then calculated the cells in r²SCAN+rVV10 at one k-point, without spin. A cell counts as relaxed if no force is over 0.15 eV/Å. A learned potential proposes how the ions follow a strain or a field, and directions in which it slides are pinned. That can leave one cell's modulus a fifth too high. The moduli are Voigt's averages, an upper bound. Neighbours are counted within 1.32 times the cation's usual distance to its three nearest anions, and their means are over the cations. The mean bond length averages each kind of bond's median. The formation energy is from the elements' crystals and molecules, whose runs had their own cutoff and k-meshes, with no correction. The electrons' responses are plain r²SCAN's. The spectrum is of independent electrons on a finer mesh, with the empty bands raised by HSE06's shift. Tauc's line is fitted where α is 30,000 to 200,000 per cm, and no gap is given where it ends well below the cells' lowest transitions. The index is at 633 nm, from ε∞ in a finite field, with that spectrum's dispersion.", "check_against_measurements": {"summary": "Against measurements on dense films and bulk glasses of oxides and oxynitrides, this method's mean error, and its root-mean-square error in a change, were: density 1% low and 5% (45 cases); Young's modulus 18% low and 21% (29 cases); index 1% high and 3% (34 cases); dielectric constant κ 3% low and 37% (76 cases); Tauc gap 13% low and 23% (31 cases, and 1 with no value). Over amorphous materials of all sorts, they were 1% high and 2% for 50 bond lengths, and 1% high and 13% for 53 coordination numbers. No formation energy or thermal conductivity was compared.", "properties": {"density": {"bar": "met", "least_change_taken_as_resolved": "12%"}, "Young's modulus": {"bar": "missed, with an error in a change of 21% (23% among films), against a bar of 11% and 64% for predicting no change", "least_change_taken_as_resolved": "26%"}, "refractive index": {"bar": "missed, with an error in a change of 4.1% among films, against a bar of 3.5% and 19% for predicting no change", "least_change_taken_as_resolved": "7%"}, "dielectric constant κ": {"bar": "missed, with an error in a change of 37% (45% among films), against a bar of 15% and 90% for predicting no change", "least_change_taken_as_resolved": "45%"}, "Tauc gap": {"bar": "missed, with an error in a change of 23%, against a bar of 9% and 39% for predicting no change", "least_change_taken_as_resolved": "26%"}, "mean bond length": {"bar": "missed, with an error in a change of 2.7% among films, against a bar of 2% and 22% for predicting no change", "least_change_taken_as_resolved": "4%"}, "mean coordination number": {"bar": "missed, with an error in a change of 13% (15% among films), against a bar of 10% and 69% for predicting no change", "least_change_taken_as_resolved": "17%"}}}, "atoms_in_the_cell": {"Al": 27, "Ca": 19, "N": 17, "O": 34}, "density_g_per_cm3": 3.02, "youngs_modulus_gpa": 137.333, "mean_coordination": 4.826, "mean_bond_length_angstrom": 2.129, "formation_energy_ev_per_atom": -2.572, "bulk_modulus_gpa": 100.619, "shear_modulus_gpa": 53.961, "failures": [], "structure_from_the_learned_potential": {"cubic_cell_side_angstrom": 10.782, "positions_angstrom": {"Al": [[5.855, 9.542, 9.403], [8.28, 10.729, 3.243], [3.291, 3.993, 4.304], [9.746, 0.852, 0.452], [3.537, 4.781, 0.13], [1.474, 6.375, 9.277], [4.771, 6.33, 2.452], [9.932, 1.086, 7.92], [1.302, 3.604, 1.637], [6.773, 1.087, 7.39], [2.162, 1.27, 7.586], [2.341, 7.631, 1.151], [5.031, 6.3, 5.295], [2.23, 6.815, 6.28], [8.513, 4.572, 4.863], [6.377, 0.864, 0.855], [3.52, 10.02, 9.879], [7.481, 7.317, 3.726], [1.04, 9.608, 9.739], [5.642, 0.933, 4.253], [5.607, 3.255, 5.908], [3.354, 4.548, 7.45], [5.833, 4.247, 8.311], [10.612, 8.28, 7.397], [3.113, 0.858, 4.623], [9.203, 5.382, 1.755], [8.572, 2.082, 5.385]], "Ca": [[4.247, 2.159, 9.716], [6.159, 3.539, 2.448], [0.991, 2.847, 9.622], [10.705, 1.755, 3.392], [0.481, 10.585, 5.617], [9.416, 6.194, 9.263], [2.221, 0.755, 1.336], [7.859, 2.939, 10.116], [8.668, 9.334, 9.439], [2.431, 8.795, 3.916], [5.464, 9.299, 2.294], [8.044, 9.477, 5.999], [0.194, 4.02, 6.676], [10.009, 8.698, 1.792], [6.91, 6.225, 0.314], [4.608, 9.48, 6.361], [0.604, 5.816, 3.795], [4.433, 6.979, 9.198], [7.386, 6.409, 7.105]], "N": [[4.308, 2.378, 4.698], [4.313, 9.074, 8.569], [5.064, 10.537, 0.076], [9.096, 0.475, 4.772], [6.612, 0.655, 2.716], [5.804, 2.534, 7.754], [0.514, 1.79, 7.046], [2.605, 6.353, 10.695], [1.73, 0.331, 3.595], [0.818, 7.877, 5.863], [5.093, 4.977, 6.714], [7.16, 3.266, 4.9], [4.554, 5.242, 3.849], [6.529, 7.413, 5.271], [2.669, 3.246, 0.494], [0.557, 7.946, 9.053], [2.163, 0.387, 9.3]], "O": [[6.688, 8.055, 9.838], [10.092, 10.084, 7.619], [7.231, 5.015, 9.044], [0.046, 4.824, 1.847], [2.795, 2.944, 7.915], [1.845, 3.709, 3.335], [0.295, 2.105, 1.135], [9.056, 5.265, 6.358], [7.949, 0.619, 0.081], [8.43, 1.715, 7.177], [1.099, 7.635, 2.428], [8.217, 8.899, 3.388], [9.097, 6.815, 0.716], [2.317, 9.24, 0.293], [4.356, 4.58, 9.258], [9.802, 3.343, 4.739], [3.76, 7.775, 2.233], [2.65, 6.18, 7.896], [6.964, 10.354, 8.266], [4.382, 10.398, 4.099], [2.852, 0.276, 6.293], [10.446, 10.069, 10.7], [8.904, 7.837, 7.655], [0.41, 4.97, 8.932], [6.297, 0.366, 5.821], [8.724, 5.879, 3.518], [2.323, 4.918, 5.756], [6.366, 7.134, 2.366], [3.673, 7.482, 5.55], [4.957, 5.307, 1.041], [5.928, 2.494, 0.41], [9.568, 0.189, 2.1], [7.989, 4.29, 1.206], [9.816, 1.712, 9.583]]}}, "structure_relaxed_by_dft": {"cubic_cell_side_angstrom": 10.77, "positions_angstrom": {"Al": [[5.842, 9.544, 9.401], [8.27, 10.714, 3.239], [3.284, 3.994, 4.3], [9.732, 0.849, 0.444], [3.546, 4.761, 0.137], [1.48, 6.36, 9.274], [4.764, 6.328, 2.441], [9.915, 1.086, 7.908], [1.299, 3.596, 1.642], [6.763, 1.084, 7.388], [2.157, 1.274, 7.573], [2.338, 7.624, 1.149], [5.019, 6.297, 5.291], [2.222, 6.818, 6.286], [8.519, 4.563, 4.847], [6.368, 0.869, 0.851], [3.509, 10.007, 9.871], [7.472, 7.307, 3.719], [1.034, 9.595, 9.713], [5.632, 0.931, 4.248], [5.603, 3.249, 5.908], [3.352, 4.552, 7.444], [5.822, 4.244, 8.309], [10.592, 8.268, 7.39], [3.105, 0.857, 4.613], [9.201, 5.381, 1.747], [8.561, 2.075, 5.382]], "Ca": [[4.244, 2.144, 9.711], [6.156, 3.547, 2.434], [0.992, 2.833, 9.621], [10.678, 1.743, 3.382], [0.473, 10.576, 5.612], [9.413, 6.173, 9.253], [2.209, 0.747, 1.324], [7.852, 2.94, 10.098], [8.65, 9.312, 9.435], [2.428, 8.786, 3.919], [5.463, 9.293, 2.289], [8.025, 9.463, 6.008], [0.217, 4.002, 6.664], [10.006, 8.693, 1.784], [6.907, 6.224, 0.315], [4.601, 9.47, 6.357], [0.597, 5.814, 3.793], [4.445, 6.972, 9.193], [7.396, 6.37, 7.081]], "N": [[4.309, 2.378, 4.681], [4.302, 9.062, 8.564], [5.042, 10.547, 0.076], [9.085, 0.464, 4.771], [6.609, 0.67, 2.712], [5.788, 2.528, 7.756], [0.51, 1.774, 7.02], [2.606, 6.328, 10.697], [1.718, 0.324, 3.587], [0.813, 7.886, 5.86], [5.094, 4.974, 6.711], [7.159, 3.278, 4.904], [4.539, 5.245, 3.842], [6.521, 7.408, 5.268], [2.677, 3.224, 0.508], [0.556, 7.928, 9.041], [2.161, 0.392, 9.285]], "O": [[6.675, 8.063, 9.861], [10.068, 10.068, 7.627], [7.218, 5.024, 9.034], [0.051, 4.82, 1.839], [2.782, 2.949, 7.903], [1.834, 3.715, 3.341], [0.287, 2.105, 1.127], [9.085, 5.265, 6.334], [7.934, 0.612, 0.075], [8.415, 1.715, 7.171], [1.102, 7.623, 2.431], [8.204, 8.886, 3.367], [9.091, 6.816, 0.712], [2.306, 9.225, 0.282], [4.344, 4.574, 9.25], [9.797, 3.326, 4.733], [3.76, 7.777, 2.223], [2.65, 6.179, 7.896], [6.954, 10.333, 8.251], [4.378, 10.384, 4.099], [2.856, 0.276, 6.288], [10.436, 10.06, 10.681], [8.885, 7.819, 7.651], [0.422, 4.954, 8.927], [6.29, 0.38, 5.815], [8.713, 5.87, 3.507], [2.331, 4.922, 5.754], [6.358, 7.123, 2.365], [3.666, 7.479, 5.551], [4.964, 5.298, 1.037], [5.93, 2.503, 0.404], [9.55, 0.19, 2.092], [7.988, 4.288, 1.191], [9.8, 1.716, 9.568]]}}, "run_times": ["melt and quench on the learned potential PET-MAD-S 1.6 (with VASP's single points, to correct its pressure), 6 runs (97 to 102 atoms): 4,440 to 7,702 s each on 4 vCPUs (AMD EPYC).", "r²SCAN+rVV10 relaxation in VASP, 6 runs (97 to 102 atoms): 341 to 1,500 s each on 16 vCPUs (AMD EPYC, Intel Xeon).", "r²SCAN response to a field in VASP, 4 runs (97 to 102 atoms): 665 to 1,636 s each on 16 vCPUs (AMD EPYC, Intel Xeon).", "r²SCAN+rVV10 force constants in VASP, 4 runs (97 to 102 atoms): 429 to 651 s each on 16 vCPUs (AMD EPYC, Intel Xeon).", "r²SCAN+rVV10 elastic constants in VASP, 6 runs (97 to 102 atoms): 612 to 994 s each on 16 vCPUs (AMD EPYC, Intel Xeon).", "HSE06 levels in VASP, 4 runs (97 to 102 atoms): 125 to 236 s each on 16 vCPUs (AMD EPYC, Intel Xeon).", "r²SCAN optical spectrum in VASP, 4 runs (97 to 102 atoms): 575 to 719 s each on 16 vCPUs (AMD EPYC, Intel Xeon)."]}